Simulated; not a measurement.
{"reaction": "[Co(NO₃)(H₂O)₅]²⁺ + e⁻ ⇌ [Co(NO₃)(H₂O)₅]⁺", "what": "Reduction of Co(III) with 1 × nitrate, at a net charge of +2, to Co(II), with no proton", "ligand": {"name": "nitrate", "as_a_neutral_molecule": "HNO₃", "SMILES_without_its_movable_protons,_and_with_its_donors_numbered": "[O-:1][N+]([O-:2])=[O:3]"}, "about": "An equilibrium in water at 25 °C and infinite dilution, of the sort that decides what wet etches, cleans and polishes dissolve and keep in solution. A complex here has one central atom, and is given in its lowest form found, with whatever number of bound waters that has. Ions and ligands are crossed to fill series, so many of these species would really precipitate, polymerise or react further, or form too slowly to be seen, and none of that is considered.", "series": ["Reduction of M(III) with 1 × nitrate, at a net charge of +2, to M(II), with no proton", "Reduction of Co(III) with 1 × L, at a net charge of +2, to Co(II), with no proton", "Reduction of Co(III) with n × nitrate, at a net charge of +3 − n, to Co(II), with no proton", "Reduction of Co(III) with 1 × nitrate, at a net charge of q, to Co(II), with no proton"], "method": {"solvent": "There are two models of the water, both inside a continuum. The fuller one gives each solute 12 explicit outer waters, beyond any that are bound to its centre. The other has no outer waters. The continuum has no hydrogen bonds, and hydrates small or highly charged ions too weakly, so without outer waters a reaction that neutralises charge is often too favourable by many powers of ten.", "structures": "The learned potential OrbMol-v2, with a cheap continuum and corrections from DFT, searched the number of bound waters, the donors, the protons' places, the shape and the conformation. The lowest forms were then relaxed in B3LYP-D4 by PySCF, in C-PCM water with SMD's radii, with def2-SVP on H to F, def2-TZVP on heavier atoms (less the main groups' f functions), and diffuse functions on N, chalcogens and halogens. They were ranked by their free energy in ωB97M-V, the main method, less 8 kJ/mol for each bound water, which is our estimate of its gain from outer waters. The lowest was given outer waters, as were any close second and any likely form with one or two more bound waters, which may last only among outer ones. The lowest of those was then taken, by that method and the potential's vibrations, or by DFT's own where those were in doubt. It's used in every method. The model with no outer waters uses the form from which that cluster was begun, which needn't be its own lowest. Except under its clusters, a species is described below as it is with no outer waters.", "outer_waters": "The learned potential searched about 250 arrangements of the outer waters on that form, and B3LYP-D4 relaxed the whole of the likeliest cluster in which the solute keeps its protons and ligands. Its vibrations are from one-sided differences of DFT's forces, less the potential's estimate of their anharmonic error. A solute X has the chemical potential of X(H₂O)₁₂, less that of (H₂O)₁₂ at a twelfth of the liquid's concentration. One minimum so stands for the liquid's many arrangements. Bound waters may come off as it relaxes, which leaves more than 12 outer ones, and those further ones are subtracted at water's own chemical potential. The solute's conformation isn't searched again among the waters, so it may keep an inner hydrogen bond that they would really open. A free ligand, or an ion with only water's ligands, usually has the mean of two or three independent searches. Any CCSD(T) value with outer waters is ωB97M-V's, plus what CCSD(T) changes in the reaction without them, in which each proton is for this counted as H₃O⁺ less H₂O. There is none if a species has another form among the waters.", "free_energies": "All methods share the terms for nuclear motion: a rigid rotor with B3LYP-D4's unscaled harmonic vibrations, from differences of its forces, with Grimme's free-rotor entropy for modes under about 100 cm⁻¹. Small imaginary wavenumbers, which waters' nearly free turns often give, count as real. The terms include the spin's multiplicity and the symmetry number, which for a complex and its clusters is that of its donors on the nearest ideal polyhedron, halved if it's chiral and its ligand isn't. A linear complex has the whole molecule's, if that is larger. Other forms, conformers and orbital degeneracy aren't counted. Solutes are at 1 mol/L, and water is the pure liquid.", "stand_ins": "So it searched again, with a closed-shell element standing in for the centre, for the forms of [Co(NO₃)(H₂O)₅]²⁺. DFT relaxed both results with the real element, and the second was taken if it was clearly lower or a new form.", "energies": "Final energies are single points by PySCF, in the def2-TZVPD basis with density fitting, in SMD's continuum of water at 25 °C, with SMD18's radii for Br and I and at least 2 Å for each metal. Elements past Kr have def2's scalar-relativistic core potentials, and there is no other relativity, no spin–orbit coupling and no counterpoise correction. The second continuum is C-PCM, with 1.2 times the van der Waals radii (1.32 Å for H, and at least 2.4 Å for metals) and no surface tensions. The values in a vacuum are on the same structures. There most ions with two or more negative charges don't bind their last electrons, which only the basis holds in. Open shells are unrestricted. Several fillings of the centre's open shell were tried where its levels lie close. ", "water": "With outer waters, a water molecule's chemical potential is the step from (H₂O)₁₂ to (H₂O)₁₃, by the means of about 16 searches of each. Without them, it's that of one molecule in the continuum, at 55.34 mol/L.", "protons": "With outer waters, the proton's chemical potential is calculated, as the step from (H₂O)₁₂ to H⁺(H₂O)₁₂. Without them it isn't calculated: its hydration free energy is −1112.5 kJ/mol, which Tissandier and colleagues derived from measurements (as given by Kelly, Cramer and Truhlar, J. Phys. Chem. B 111, 408).", "electrons": "The electron is at the standard hydrogen electrode, with H₂ gas at 1 bar calculated in the same method.", "properties": "Charges, spins and Wiberg's bond orders are of ωB97M-V's orbitals in SMD, in intrinsic atomic orbitals that are built on the free atoms' Hartree–Fock orbitals. The frontier levels are that calculation's too, where the lowest empty one is often a diffuse state, and the dipole is about the centre of mass.", "tests": "Of 464 species that were searched again with twice the starts, 13 came out over 14 kJ/mol lower with outer waters, which is 2.5 powers of ten in a constant, and 13 as much higher. The largest fall was 25 kJ/mol. Of 925 searches of outer waters on ions that had several, 1 ended over 25 kJ/mol above their middle one, or the lower of two. Such a stray is left out, but wouldn't be noticed in a complex with a ligand, which nearly always has only one. In 189 reactions with no outer waters, ωB97M-V/def2-QZVPPD was 2.9 kJ/mol from the main method on average (4.2% of their free energies' mean size). In 189 reactions with no outer waters, ωB97M-V by Psi4 was 0.9 kJ/mol from the main method on average (1.3% of their free energies' mean size).", "runs": "The runs below include those on rival forms, whose warnings needn't apply to the forms that are used."}, "results": [{"model": "with 12 outer waters", "equation": "[Co(NO₃)(H₂O)₅]²⁺ + e⁻ ⇌ [Co(NO₃)(H₂O)₅]⁺", "known_error": "Against 76 potentials that were measured, or follow from measured constants, ωB97M-V's values with 12 outer waters were 0.20 V off on average (34% of their mean size), with a mean error of +0.12. The other methods' average misses were: PBE0-D3(BJ) 0.19, r²SCAN-D4 0.31, CCSD(T) 0.08 (on 12). Between like-charged cases that differ only in the ion or the ligand, the 104 changes were off by 35% of their measured mean size, and 96% of the 83 of 0.2 V or more had the right sign. Within one oxidation state, the 46 changes were off by 14% of their measured mean size, and 100% of the 35 of 0.2 V or more had the right sign. The check of ωB97M-V, whose marks were 0.3 V, 50% and 85%, was passed. For the 13 with this case's charges, the mean error was +0.08, with a standard deviation of 0.17. For the 7 with this ion, the mean error was +0.07, with a standard deviation of 0.13. Too few have this ligand to give an error for those.", "scatter": "Independent searches of one solute's outer waters scatter by about 6 kJ/mol, which here is a standard deviation of about 0.08 in the value.", "standard potential against the hydrogen electrode, in V": {"ωB97M-V": 1.82, "PBE0-D3(BJ)": 2.01, "r²SCAN-D4": 1.01}, "agreement": "The 3 methods agree in sign, and span 1.00, or 55% of ωB97M-V's value. They share the structures and the model of the water, whose errors aren't in that spread."}, {"model": "with no outer waters", "equation": "[Co(NO₃)(H₂O)₅]²⁺ + e⁻ ⇌ [Co(NO₃)(H₂O)₅]⁺", "known_error": "Against 76 potentials that were measured, or follow from measured constants, ωB97M-V's values with no outer waters were 0.47 V off on average (83% of their mean size), with a mean error of +0.43. The other methods' average misses were: PBE0-D3(BJ) 0.36, r²SCAN-D4 0.27, LC-ωPBE-D3(BJ) 0.44, CCSD(T) 0.29 (on 12). Between like-charged cases that differ only in the ion or the ligand, the 104 changes were off by 29% of their measured mean size, and 99% of the 83 of 0.2 V or more had the right sign. Within one oxidation state, the 46 changes were off by 18% of their measured mean size, and 100% of the 35 of 0.2 V or more had the right sign. The check of ωB97M-V, whose marks were 0.3 V, 50% and 85%, was missed. For the 13 with this case's charges, the mean error was +0.54, with a standard deviation of 0.17. For the 7 with this ion, the mean error was +0.54, with a standard deviation of 0.31. Too few have this ligand to give an error for those.", "standard potential against the hydrogen electrode, in V": {"ωB97M-V": 2.69, "PBE0-D3(BJ)": 2.68, "r²SCAN-D4": 1.75, "LC-ωPBE-D3(BJ)": 2.54}, "agreement": "The 4 methods agree in sign, and span 0.94, or 35% of ωB97M-V's value. They share the structures and the model of the water, whose errors aren't in that spread.", "in_another_continuum": {"ωB97M-V in C-PCM": 3.13}}], "free_energy's_parts_kJ_per_mol, with H₂ as the reductant": {"ωB97M-V energy in a vacuum": 298.9, "ωB97M-V SMD solvation": 612.6, "the protons' cited hydration": -1112.5, "B3LYP-D4 nuclear motion, with spin and symmetry": -58.3, "total with no outer waters": -259.3, "ωB97M-V change to the model with outer waters": 83.8, "total with 12 outer waters": -175.5}, "species": [{"species": "[Co(NO₃)(H₂O)₅]²⁺", "spin": "singlet", "spins_tried": ["singlet", "quintet"], "coordination_number": 6, "shape": "octahedral", "opposite_each_other": ["H₂O and H₂O", "H₂O and H₂O", "H₂O and O of NO₃"], "bonds_to_the_centre": [{"donor": "O of NO₃", "B3LYP-D4_lengths_Å": [1.9], "ωB97M-V_bond_orders": [0.41]}, {"donor": "H₂O", "B3LYP-D4_lengths_Å": [1.906, 1.915, 1.915, 1.921, 1.925], "ωB97M-V_bond_orders": [0.39, 0.36, 0.36, 0.34, 0.34]}], "ωB97M-V_charges_e": {"Co": 1.51, "NO₃": -0.64, "H₂O, on average": 0.22}, "most_positive_proton": {"on": "O", "ωB97M-V_charge_e": 0.459, "B3LYP-D4_bond_length_Å": 0.976}, "ωB97M-V_levels_eV": {"highest filled": -11.414, "lowest empty": -1.457}, "ωB97M-V_dipole_D": 18.71, "ωB97M-V_SMD_solvation_energy_kJ_per_mol": -1039.5, "B3LYP-D4_zero_point_energy_kJ_per_mol": 387.7, "symmetry_number": 4, "searched": {"relaxations by the learned potential": 1232, "constitutions ranked by DFT": 42, "forms that DFT began to relax": 30}, "other_forms": [{"form": "[Co(NO₃)(H₂O)₅]²⁺", "spin": "quintet", "shape": "pentagonal bipyramidal", "donors": {"O of NO₃": 2, "H₂O": 5}, "free_energy_above_it_with_no_outer_waters_kJ_per_mol": {"ωB97M-V": 46.4, "PBE0-D3(BJ)": 8.1, "r²SCAN-D4": 30.3, "LC-ωPBE-D3(BJ)": 45.4}}], "B3LYP-D4_harmonic_wavenumbers_cm⁻¹": "59 63 71 126 134 142 167 195 202 218 226 234 251 266 280 289 346 380 440 464 473 513 523 631 637 684 686 736 783 787 808 814 816 841 864 928 1042 1313 1553 1579 1596 1597 1601 1608 3390 3677 3680 3683 3689 3717 3750 3752 3754 3754", "B3LYP-D4_atoms_Å": "Co 0.000 0.000 0.000; O 0.873 0.892 1.433; N 1.004 0.452 2.660; O 0.757 -0.725 2.924; O 1.388 1.266 3.479; O -1.596 -0.177 1.043; O 1.641 0.130 -0.979; O -0.829 -0.706 -1.587; O 0.466 -1.773 0.520; O -0.589 1.748 -0.536; H -2.256 0.508 0.822; H -2.045 -1.035 0.923; H 1.512 0.349 -1.921; H 2.241 0.809 -0.617; H -0.891 -1.680 -1.572; H -1.740 -0.383 -1.723; H 0.618 -1.735 1.498; H 1.310 -2.052 0.117; H -0.374 1.972 -1.461; H -0.190 2.450 0.013", "its_clusters_with_outer_waters": [{"hydrogen_bonds_given_to_the_outer_waters": 9, "hydrogen_bonds_taken_from_them": 1, "ωB97M-V_charge_on_them_e": 0.82, "B3LYP-D4_bonds_to_the_centre_Å": {"O of NO₃": [1.931], "H₂O": [1.903, 1.912, 1.914, 1.919, 1.927]}, "ωB97M-V_chemical_potential_less_that_with_no_outer_waters_kJ_per_mol": -87.5}], "the_first_cluster's_B3LYP-D4_atoms_Å": "Co 0.000 0.000 0.000; O 0.389 1.414 1.256; N 0.240 1.413 2.538; O -0.077 0.381 3.136; O 0.431 2.481 3.114; O -1.863 0.076 0.487; O 1.869 -0.078 -0.394; O -0.336 -1.251 -1.395; O 0.178 -1.462 1.230; O -0.302 1.393 -1.278; H -2.177 1.023 0.550; H -2.419 -0.350 -0.224; H 2.061 -0.388 -1.322; H 2.328 0.817 -0.292; H 0.202 -2.094 -1.369; H -1.308 -1.462 -1.488; H 0.117 -1.068 2.128; H 1.054 -1.952 1.170; H -0.040 1.114 -2.203; H 0.165 2.260 -1.096; O 1.353 -3.273 -1.509; H 1.785 -3.294 -0.619; H 1.083 -4.181 -1.713; O -0.696 4.468 1.255; H -1.454 3.868 1.072; H -0.223 4.021 1.980; O -2.473 0.210 -3.886; H -1.493 0.274 -3.908; H -2.716 -0.228 -4.715; O 2.359 -2.921 0.989; H 3.208 -2.454 1.029; H 2.420 -3.672 1.637; O 2.495 -4.962 2.762; H 2.608 -5.827 2.337; H 1.683 -5.052 3.286; O 3.058 2.235 -0.105; H 3.784 2.366 -0.735; H 2.359 2.882 -0.369; O 0.872 3.723 -0.798; H 0.318 4.102 -0.060; H 0.858 4.372 -1.517; O 2.325 -1.081 -2.855; H 3.228 -1.099 -3.207; H 2.108 -2.004 -2.591; O -2.933 -1.174 -1.586; H -2.915 -0.695 -2.454; H -3.604 -1.898 -1.643; O 0.319 0.594 -3.738; H 1.048 -0.048 -3.566; H 0.689 1.268 -4.329; O -4.797 -3.165 -1.750; H -5.429 -3.157 -1.014; H -4.406 -4.053 -1.723; O -2.739 2.607 0.682; H -3.131 2.871 -0.167; H -3.467 2.672 1.321"}, {"species": "[Co(NO₃)(H₂O)₅]⁺", "spin": "quartet", "spins_tried": ["quartet"], "ωB97M-V_⟨S²⟩": 3.754, "coordination_number": 6, "shape": "octahedral", "opposite_each_other": ["H₂O and H₂O", "H₂O and H₂O", "H₂O and O of NO₃"], "bonds_to_the_centre": [{"donor": "O of NO₃", "B3LYP-D4_lengths_Å": [2.13], "ωB97M-V_bond_orders": [0.16]}, {"donor": "H₂O", "B3LYP-D4_lengths_Å": [2.112, 2.117, 2.117, 2.118, 2.123], "ωB97M-V_bond_orders": [0.17, 0.16, 0.16, 0.16, 0.16]}], "ωB97M-V_charges_e": {"Co": 1.43, "NO₃": -0.84, "H₂O, on average": 0.08}, "ωB97M-V_spin_on_the_centre": 2.8, "most_positive_proton": {"on": "O", "ωB97M-V_charge_e": 0.436, "B3LYP-D4_bond_length_Å": 0.971}, "ωB97M-V_levels_eV": {"highest filled": -10.348, "lowest empty": 0.422}, "ωB97M-V_dipole_D": 20.83, "ωB97M-V_SMD_solvation_energy_kJ_per_mol": -426.8, "B3LYP-D4_zero_point_energy_kJ_per_mol": 364.2, "symmetry_number": 4, "searched": {"relaxations by the learned potential": 704, "constitutions ranked by DFT": 31, "forms that DFT began to relax": 21}, "other_forms": [{"form": "[Co(NO₃)(H₂O)₄]⁺", "spin": "quartet", "shape": "octahedral", "donors": {"O of NO₃": 2, "H₂O": 4}, "free_energy_above_it_with_no_outer_waters_kJ_per_mol": {"ωB97M-V": 3.6, "PBE0-D3(BJ)": 3.6, "r²SCAN-D4": 3.6, "LC-ωPBE-D3(BJ)": 0.3}}], "B3LYP-D4_harmonic_wavenumbers_cm⁻¹": "6 36 50 63 86 103 122 127 131 134 142 145 145 151 167 210 219 250 298 326 336 342 377 378 394 410 415 540 568 576 582 591 724 756 795 827 1105 1329 1452 1581 1582 1584 1587 1597 3456 3747 3749 3750 3751 3793 3822 3824 3827 3827", "B3LYP-D4_atoms_Å": "Co 0.000 0.000 0.000; O -0.442 1.304 -1.625; N 0.173 2.349 -2.011; O -0.395 3.122 -2.788; O 1.334 2.574 -1.609; O -0.146 1.589 1.391; O 2.067 0.368 -0.227; O 0.383 -1.406 1.538; O 0.016 -1.545 -1.456; O -2.083 -0.311 0.211; H -2.370 -0.751 1.028; H 0.165 -2.438 -1.106; H -0.374 -1.941 1.828; H 0.617 2.188 1.431; H 2.072 1.223 -0.719; H 0.779 -1.050 2.350; H 2.542 0.533 0.604; H 0.668 -1.433 -2.167; H -2.513 -0.797 -0.512; H -0.337 1.345 2.311", "its_clusters_with_outer_waters": [{"hydrogen_bonds_given_to_the_outer_waters": 9, "hydrogen_bonds_taken_from_them": 5, "ωB97M-V_charge_on_them_e": 0.35, "B3LYP-D4_bonds_to_the_centre_Å": {"O of NO₃": [2.158], "H₂O": [2.101, 2.121, 2.13, 2.131, 2.155]}, "ωB97M-V_chemical_potential_less_that_with_no_outer_waters_kJ_per_mol": -10.8}], "the_first_cluster's_B3LYP-D4_atoms_Å": "Co 0.000 0.000 0.000; O -0.413 1.344 -1.637; N 0.188 2.442 -1.866; O -0.354 3.285 -2.582; O 1.315 2.638 -1.365; O -0.085 1.621 1.334; O 2.093 0.214 -0.268; O 0.434 -1.359 1.615; O -0.048 -1.595 -1.411; O -2.097 -0.231 0.305; H -2.256 -0.650 1.186; H 0.445 -2.378 -1.058; H -0.346 -1.413 2.219; H 0.757 2.019 1.662; H 2.187 1.128 -0.602; H 1.186 -0.973 2.121; H 2.526 0.176 0.616; H 0.308 -1.384 -2.315; H -2.509 -0.815 -0.377; H -0.649 1.516 2.138; O 2.599 5.102 -1.128; H 2.044 4.315 -1.316; H 1.970 5.816 -0.946; O -2.729 -1.769 -1.841; H -3.193 -2.620 -1.849; H -1.767 -1.974 -1.762; O -2.007 0.240 -3.714; H -1.606 0.792 -3.012; H -2.429 -0.487 -3.211; O 1.235 -3.490 0.040; H 0.754 -4.316 0.201; H 0.978 -2.891 0.777; O -3.781 2.891 2.733; H -3.691 2.687 1.766; H -4.645 2.535 2.990; O 3.876 4.228 1.139; H 4.672 3.766 0.834; H 3.445 4.571 0.316; O -1.693 1.407 3.558; H -1.330 1.734 4.395; H -2.487 1.972 3.353; O 2.183 2.625 2.487; H 2.815 3.212 1.989; H 1.979 3.092 3.312; O -3.278 2.278 0.130; H -4.041 2.190 -0.461; H -2.873 1.380 0.162; O -1.968 -1.163 2.858; H -2.515 -1.740 3.410; H -1.945 -0.272 3.292; O 0.557 -0.840 -3.932; H 0.639 -1.554 -4.583; H -0.359 -0.489 -4.043; O 2.708 -0.027 2.395; H 2.614 0.938 2.591; H 3.527 -0.320 2.822"}], "run_times": ["a search by a learned potential (OrbMol-v2, with a cheap continuum), with single points by B3LYP-D4 in C-PCM water in PySCF, 5 runs (3 to 23 atoms): 18 to 577 s each on 8 vCPUs (AMD EPYC).", "relaxation of the likeliest forms by B3LYP-D4 in C-PCM water, in PySCF, 8 runs (17 to 20 atoms): 893 to 3,432 s each on 8 vCPUs (AMD EPYC, Intel Xeon).", "a search by a learned potential (OrbMol-v2, with a cheap continuum), with single points and forces by B3LYP-D4 in C-PCM water in PySCF, 6 runs (20 atoms): 402 to 756 s each on 8 vCPUs (AMD EPYC, Intel Xeon).", "a search by a learned potential (OrbMol-v2, with a cheap continuum and a closed-shell stand-in for the centre), with single points and forces by B3LYP-D4 in C-PCM water in PySCF (20 atoms): 733 s on 8 vCPUs (AMD EPYC).", "relaxation of the likeliest forms by B3LYP-D4 in C-PCM water, in PySCF (3 atoms): 17 s on 4 vCPUs (AMD EPYC).", "vibrations by B3LYP-D4 in C-PCM water, in PySCF, 2 runs (2 to 3 atoms): 5 to 7 s each on 4 vCPUs (AMD EPYC).", "def2-TZVPD single points in PySCF, in four functionals in SMD water, and in ωB97M-V also in C-PCM and a vacuum, 16 runs (2 to 20 atoms): 5 to 1,626 s each on 4 vCPUs (AMD EPYC, Intel Xeon).", "vibrations by B3LYP-D4 in C-PCM water, in PySCF, 4 runs (17 to 20 atoms): 394 to 599 s each on 16 vCPUs (AMD EPYC, Intel Xeon).", "a search of outer waters by a learned potential (OrbMol-v2, with a cheap continuum), 2 runs (56 atoms): 686 to 1,652 s each on 32 vCPUs (AMD EPYC, Intel Xeon).", "relaxation with outer waters by B3LYP-D4 in C-PCM water, in PySCF (56 atoms): 1,280 s on 16 vCPUs (AMD EPYC).", "vibrations with outer waters by B3LYP-D4 in C-PCM water, in PySCF, 7 runs (56 atoms): 1,656 to 2,313 s each on 32 vCPUs (AMD EPYC, Intel Xeon).", "def2-TZVPD single points in PySCF, in three functionals in SMD water, 2 runs (56 atoms): 950 to 1,106 s each on 32 vCPUs (AMD EPYC).", "relaxation with outer waters by B3LYP-D4 in C-PCM water, in PySCF (56 atoms): 991 s on 32 vCPUs (AMD EPYC).", "relaxation by B3LYP-D4 in C-PCM water, in PySCF (2 atoms): 17 s on 4 vCPUs (AMD EPYC)."]}